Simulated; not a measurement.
{"material": "CuPd(110) on LaAlO₃(11−20) (rhombohedral perovskite structure)", "family": "metal films on oxides and halides", "design": {"metal": "CuPd(110)", "substrate": "LaAlO3(11-20)"}, "interface": "CuPd(110) on LaAlO₃(11−20) (rhombohedral perovskite structure)", "metal_structure": "caesium chloride", "model": "A clean film on a clean face, at 0 K. It is strained to a common cell with at least six of its atoms to a layer, and never to a smaller one or a multiple of that, even where the two lattices match, so it usually meets the face at many different sites. The work of adhesion is the work to part them, or twice the metal's surface energy if that is less. The contact angle follows from it by the Young–Dupré equation.", "method": "r²SCAN+rVV10 with PAW at 450 eV, in the DFT code. The learned potential PET-MAD searched for the face's reconstruction and the film's placing, and DFT relaxed the lowest that it found, with the ceramic's lower half held and the film's outer layers rigid. There is no dipole correction. Each material's crystal and surface energy, and an insulator's band edges, were calculated once beforehand, and aren't among this design's timed runs.", "check_against_measurements": {"summary": "The work of adhesion was compared with published wetting, mostly read at second hand (Harding 1970, Ogino 1973, Li 1992, Gladkikh 2015, and others). Nearly all is of liquid drops, whose works were divided by 0.78, the median ratio of the liquids' measured tensions to the calculated surface energies. On 46 pairs, changes were 0.73 J/m² off, against 0.84 for predicting none, but changes of substrate alone were no better than predicting none, and Fe, Co and Ni on silica came out about 1 J/m² too low. So the least change is supported only for a change of metal. A single contact angle, fitted to all pairs, does better, at 0.60. Pairs that reacted in the laboratory were left out, though some are allowed here, such as Ti on MgO. The angle was not scored, and the height and the barrier are unchecked. Three pairs that were found later, on Y₂O₃ and BaTiO₃, were missed by 0.4 to 0.6 J/m², and leave those figures nearly as they are. Only 16 of the listed crystals were compared, so the rest are unchecked, as are films of Sb, Bi and compounds.", "properties": {"work of adhesion": {"bar": "missed, with an error in a change of 0.73 J/m² where at most 0.45 was allowed, and 73% of signs right where 80% were needed", "least_change_taken_as_resolved": "0.8 J/m²"}}, "failed": {"a work of adhesion's change between two substrates": "an error in a change of 0.68 J/m², against a bar of 0.45 and 0.60 for predicting no change"}}, "known_limit": "The work to part is the strained film's, while the metal's surface energy is the unstrained one. The contact angle, the cap on the work of adhesion and any interface energy therefore mix the two, and may be biased where the strain changes the film's area by over 5%, as it does in this cell. The size of that bias wasn't calculated.", "warnings": ["The film is perfectly ordered, and none of its elements is let gather at a face. Its contact angle is only formal."], "work_of_adhesion_J_per_m2": 1.41, "work_to_part_J_per_m2": 1.41, "work_to_part_before_sides_relax_J_per_m2": 1.53, "work_to_part_by_PET_MAD_J_per_m2": 1.02, "given_back_as_sides_relax_J_per_m2": {"film": 0.02, "ceramic": 0.1}, "contact_angle_degrees": 106, "metal_surface_energy_J_per_m2": 1.95, "ceramic_surface_energy_mean_of_both_faces_J_per_m2": 1.86, "first_layer_above_highest_ceramic_atom_angstrom": 1.81, "first_layer_to_nearest_ceramic_atom": {"Cu–O": {"least_angstrom": 1.91, "mean_angstrom": 2.21, "film_atoms": 3, "film_atoms_near_the_least": 2, "near_means_within_angstrom": 0.35}, "Cu–La": {"least_angstrom": 3.2, "mean_angstrom": 3.4, "film_atoms": 3, "film_atoms_near_the_least": 2, "near_means_within_angstrom": 0.35}, "Cu–Al": {"least_angstrom": 3.37, "mean_angstrom": 3.4, "film_atoms": 3, "film_atoms_near_the_least": 3, "near_means_within_angstrom": 0.35}, "Pd–O": {"least_angstrom": 2.9, "mean_angstrom": 3.05, "film_atoms": 3, "film_atoms_near_the_least": 3, "near_means_within_angstrom": 0.35}, "Pd–La": {"least_angstrom": 2.87, "mean_angstrom": 3.32, "film_atoms": 3, "film_atoms_near_the_least": 1, "near_means_within_angstrom": 0.35}, "Pd–Al": {"least_angstrom": 3.08, "mean_angstrom": 3.52, "film_atoms": 3, "film_atoms_near_the_least": 2, "near_means_within_angstrom": 0.35}}, "in_the_top_angstrom_of_a_cell_of_the_bare_face": "3 O and 2 La", "area_angstrom2": 40.4, "film_principal_strains": [0.0421, 0.0392], "angle_as_laid_between_film_shortest_in_plane_bond_and_face_shortest_repeat_degrees": 0.0, "k_mesh": [5, 4, 1], "electron_barrier_with_HSE06_edges_eV": 1.93, "ceramic_HSE06_gap_on_its_mesh_eV": 5.29, "barrier_range_over_the_middle_atoms_eV": 0.27, "barrier_definition": "The bulk's HSE06 conduction edge, lined up on the electrostatic potential at the slab's middle atoms, less the slab's r²SCAN+rVV10 Fermi level. The range is the span of those atoms' line-ups. That span is between single sites of a thin, relaxed slab, and isn't the mean's error. In 173 test designs the innermost atoms alone moved the mean by at most about 0.25 eV.", "bulk_HSE06_and_r2SCAN_edges_seconds_on_16_CPUs": 36, "crystals": ["LaAlO₃ is indexed in R-3c, with a = 5.353 Å, c = 13.077 Å, as DFT relaxed it. It started from the Crystallography Open Database's entry 1521190, which PET-MAD relaxed first.", "CuPd is indexed in Pm-3m, with a = 2.966 Å, as DFT relaxed it. It started from the Crystallography Open Database's entry 9008813, which PET-MAD relaxed first."], "structure_relaxed_by_PET_MAD": {"cell_angstrom": [[-0.014, 5.344, 0.0], [-7.564, 0.0, 0.0], [0.0, 0.0, 29.092]], "elements": ["O", "O", "O", "La", "La", "Al", "Al", "O", "O", "O", "O", "O", "O", "La", "La", "Al", "Al", "O", "O", "O", "O", "O", "O", "La", "La", "Al", "Al", "O", "O", "O", "O", "O", "O", "La", "La", "Al", "Al", "O", "O", "O", "Pd", "Pd", "Pd", "Cu", "Cu", "Cu", "Pd", "Pd", "Pd", "Cu", "Cu", "Cu", "Pd", "Pd", "Pd", "Cu", "Cu", "Cu", "Pd", "Pd", "Pd", "Cu", "Cu", "Cu"], "positions_angstrom": [[-3.806, 1.671, 5.5], [-7.553, 3.668, 5.5], [-1.905, 5.341, 6.412], [-1.898, 2.67, 6.418], [-5.68, 2.669, 6.457], [-0.032, 5.124, 6.594], [-3.764, 0.216, 6.594], [-5.687, 5.342, 6.539], [-3.74, 3.911, 7.615], [-0.057, 1.429, 7.616], [-0.078, 4.144, 8.091], [-3.719, 1.197, 8.091], [-5.68, 2.671, 9.063], [-5.687, 5.342, 9.209], [-1.904, 5.342, 9.22], [-3.802, 2.677, 9.187], [-7.558, 2.665, 9.187], [-1.898, 2.671, 9.292], [-7.461, 1.261, 10.464], [-3.898, 4.082, 10.464], [-7.468, 3.933, 10.614], [-3.891, 1.41, 10.614], [-1.905, 5.344, 11.809], [-1.9, 2.673, 11.852], [-5.683, 2.672, 11.858], [-7.553, 5.346, 11.886], [-3.808, -0.004, 11.885], [-5.687, 5.34, 11.991], [-3.751, 3.871, 13.023], [-0.042, 1.471, 13.024], [-3.764, 1.214, 13.442], [-0.037, 4.129, 13.444], [-5.681, 2.674, 14.545], [-5.688, 5.345, 14.626], [-1.908, 5.348, 14.581], [-3.773, 2.791, 14.492], [-0.025, 2.552, 14.492], [-1.899, 2.668, 14.556], [-7.593, 1.088, 15.597], [-3.769, 4.257, 15.59], [-5.708, 5.383, 17.555], [-10.801, 7.105, 17.365], [-8.182, 3.615, 17.38], [-8.234, 6.276, 17.399], [-5.709, 8.057, 17.403], [-10.751, 4.447, 17.397], [-6.981, 7.162, 19.459], [-4.457, 3.617, 19.464], [-9.503, 5.379, 19.401], [-7.018, 4.464, 19.474], [-4.415, 6.314, 19.475], [-9.51, 8.05, 19.397], [-5.738, 5.414, 21.495], [-10.785, 7.195, 21.495], [-8.255, 3.633, 21.495], [-8.261, 6.305, 21.495], [-5.745, 8.086, 21.495], [-10.778, 4.523, 21.495], [-7.003, 7.195, 23.592], [-4.473, 3.633, 23.592], [-9.52, 5.414, 23.592], [-6.996, 4.524, 23.592], [-4.48, 6.305, 23.592], [-9.526, 8.086, 23.592]]}, "structure_relaxed_by_DFT": {"cell_angstrom": [[-0.014, 5.344, 0.0], [-7.564, 0.0, 0.0], [0.0, 0.0, 29.092]], "elements": ["O", "O", "O", "La", "La", "Al", "Al", "O", "O", "O", "O", "O", "O", "La", "La", "Al", "Al", "O", "O", "O", "O", "O", "O", "La", "La", "Al", "Al", "O", "O", "O", "O", "O", "O", "La", "La", "Al", "Al", "O", "O", "O", "Pd", "Pd", "Pd", "Cu", "Cu", "Cu", "Pd", "Pd", "Pd", "Cu", "Cu", "Cu", "Pd", "Pd", "Pd", "Cu", "Cu", "Cu", "Pd", "Pd", "Pd", "Cu", "Cu", "Cu"], "positions_angstrom": [[-3.806, 1.671, 5.5], [-7.553, 3.668, 5.5], [-1.905, 5.341, 6.412], [-1.898, 2.67, 6.418], [-5.68, 2.669, 6.457], [-0.032, 5.124, 6.594], [-3.764, 0.216, 6.594], [-5.687, 5.342, 6.539], [-3.74, 3.911, 7.615], [-0.057, 1.429, 7.616], [-0.078, 4.144, 8.091], [-3.719, 1.197, 8.091], [-5.68, 2.671, 9.063], [-5.687, 5.342, 9.209], [-1.904, 5.342, 9.22], [-3.802, 2.677, 9.187], [-7.558, 2.665, 9.187], [-1.898, 2.671, 9.292], [-7.461, 1.261, 10.464], [-3.898, 4.082, 10.464], [-7.468, 3.933, 10.614], [-3.891, 1.41, 10.614], [-1.905, 5.344, 11.802], [-1.898, 2.671, 11.855], [-5.679, 2.671, 11.868], [-7.55, 5.347, 11.887], [-3.809, -0.004, 11.886], [-5.687, 5.343, 11.987], [-3.751, 3.866, 13.015], [-0.045, 1.477, 13.016], [-3.762, 1.212, 13.44], [-0.035, 4.131, 13.44], [-5.68, 2.672, 14.535], [-5.687, 5.343, 14.638], [-1.905, 5.343, 14.568], [-3.772, 2.797, 14.488], [-0.025, 2.546, 14.488], [-1.898, 2.672, 14.54], [-7.595, 1.082, 15.578], [-3.765, 4.262, 15.574], [-5.713, 5.377, 17.511], [-10.812, 7.118, 17.34], [-8.169, 3.622, 17.346], [-8.234, 6.277, 17.375], [-5.717, 8.048, 17.353], [-10.747, 4.461, 17.378], [-6.99, 7.172, 19.402], [-4.456, 3.608, 19.403], [-9.504, 5.39, 19.366], [-7.015, 4.472, 19.43], [-4.428, 6.306, 19.428], [-9.512, 8.06, 19.355], [-5.735, 5.408, 21.416], [-10.782, 7.189, 21.416], [-8.252, 3.626, 21.416], [-8.259, 6.298, 21.416], [-5.742, 8.079, 21.416], [-10.776, 4.517, 21.416], [-7.0, 7.189, 23.513], [-4.47, 3.626, 23.513], [-9.517, 5.408, 23.513], [-6.994, 4.517, 23.514], [-4.477, 6.298, 23.514], [-9.524, 8.079, 23.514]]}, "run_times": ["search of a film's placings with PET-MAD (64 atoms): 60 s on 16 vCPUs (AMD EPYC).", "r²SCAN+rVV10 relaxation of a slab, 5 runs (24 to 64 atoms): 48 to 143 s each on 16 vCPUs (AMD EPYC, Intel Xeon).", "r²SCAN+rVV10 levels of a slab (64 atoms): 58 s on 16 vCPUs (Intel Xeon)."]}